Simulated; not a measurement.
{"formula": "ScRuZn", "space_group": "Imma", "property": "plasma frequency and Fermi velocity", "method": {"name": "r²SCAN", "program": "The DFT code and BoltzTraP2 26.3.1", "known_error": "In our tests on 28 metals, its plasma frequencies missed the measured ones by 13% in the median and were mostly too high, most of all in the magnets Fe and FeSn, at 1.7 and 2.6 times the measured."}, "notes": ["BoltzTraP2 interpolated the bands from 343 irreducible k-points. The sums over the Fermi surface are at 300 K, without spin–orbit coupling. The plasma frequency is Drude's, unscreened. All electrons are taken to have one mean free path λ, which isn't calculated. Correlations that make electrons heavier are left out.", "These are the figures of the magnetic order that is given, and can change much with that order."], "caution": "The crystal's structure or ground state is in some doubt; see the notes after the results.", "values": {"plasma_frequency_eV": 4.24, "rms_fermi_velocity_1e5_m_per_s": 3.94, "resistivity_times_mean_free_path_1e-16_ohm_m2": 11.7, "lowest_plasma_frequency_eV": 4.13, "highest_plasma_frequency_eV": 4.34, "resistivity_times_mean_free_path_along_best_axis_1e-16_ohm_m2": 10.6, "resistivity_times_mean_free_path_along_worst_axis_1e-16_ohm_m2": 12.5, "spin_polarisation_of_current_percent": -17}, "structure": {"cell": {"a": 4.996, "b": 5.286, "c": 7.323}, "sites": [["Sc", "4e", 0, 0.25, 0.6312], ["Ru", "4a", 0, 0, 0], ["Zn", "4c", 0.25, 0.25, 0.25]], "relaxed_in": "r²SCAN", "starting_structure": "a calculated one from the Alexandria database"}, "ground_state": {"method": "r²SCAN", "program": "dft", "energy_above_hull_meV_per_atom": 51, "magnetic_order": "ferromagnetic", "kind_of_order_is_decided_in_this_method": false}, "notes_on_the_results": {"notes": ["The plasma frequency is 4.34 eV along b, 4.25 along c and 4.13 along a, with a root mean square of 4.24.", "The resistivity times λ is 10.6 × 10⁻¹⁶ Ω m² along b, 12.2 along c and 12.5 along a, with a harmonic mean of 11.7.", "The mean plasma frequency is 2.74 eV for the majority spin and 3.24 eV for the minority spin, which add in squares. In these sums the two spins have 0.38 and 0.33 states per eV and atom, with root-mean-square velocities of 3.48 and 4.41 × 10⁵ m/s. With one relaxation time, the current's spin polarisation is 17%, in favour of the minority spin.", "The remaining notes are on the crystal's structure and ground state.", "The magnetic order is undecided, since the lowest states are too close to rank with confidence. DFT often gives a metal weak moments that the real one lacks, so this one's may not be real.", "The ground state leaves out spin–orbit coupling, which is strong on Ru, and can change or remove the moments, and with them the order and any gap."]}, "run_times": {"this_property": ["r²SCAN single point with band energies, 3 runs (6 atoms, 10×10×10 k-mesh, spin-polarised): from 15 s (bands at 171 k-points) to 27 s (bands at 320 k-points) on 16 vCPUs, summing to 63 s.", "BoltzTraP2, band interpolation and Boltzmann transport, 2 runs (6 atoms, 13 bands): 6 s (171 irreducible k-points) and 9 s (343 irreducible k-points) on 4 vCPUs (AMD EPYC).", "Together these used 18 vCPU-minutes."]}}